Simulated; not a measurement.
{"formula": "Ce2AuP2O", "space_group": "P-1", "property": "a calculation that gave no result", "of": {"calculation": "the electrons' response", "settings": {"functional": "hse06"}}, "method": {"name": "the electrons' response in HSE06, for the crystal as relaxed in r²SCAN", "program": "dft"}, "notes": ["The remaining notes are on the crystal's structure and ground state.", "r²SCAN leaves the 4f electron of trivalent Ce at the Fermi level, which can make an insulator a metal. A partly filled 4f shell has several states in r²SCAN, and a calculation can end in one that is up to 0.1 eV per atom above the lowest.", "Beside the open 4f shell of trivalent Ce, Eu or Yb, the gap in r²SCAN usually opens at the 4f levels, and was 4 to 8 times too narrow in our tests on five oxides.", "r²SCAN can choose the wrong magnetic order, or give one to a crystal that really has none."], "caution": "The crystal's structure or ground state is in some doubt; see the notes after the results.", "structure": {"cell": {"a": 4.242, "b": 7.897, "c": 7.942, "alpha": 77.72, "beta": 75.15, "gamma": 75.28}, "sites": [["Ce", "2i", 0.1356, 0.1863, 0.0464], ["Ce", "2i", 0.1827, 0.7654, 0.3848], ["Au", "2i", 0.404, 0.3724, 0.2949], ["P", "2i", 0.1519, 0.4745, 0.7332], ["P", "2i", 0.4265, 0.954, 0.6429], ["O", "2i", 0.274, 0.8718, 0.0764]], "relaxed_in": "r²SCAN", "starting_structure": "a measured one from the Crystallography Open Database"}, "ground_state": {"method": "r²SCAN", "program": "dft", "energy_above_hull_meV_per_atom": 0, "magnetic_order": "ferromagnetic", "kind_of_order_is_decided_in_this_method": false}, "notes_on_the_results": {"notes": ["The electrons did not reach self-consistency.", "The remaining notes are on the crystal's structure and ground state.", "The crystal's relaxation began in space group C2/m with 12 atoms in the primitive cell, and didn't keep that symmetry.", "The magnetic order is undecided, since an order that lay near or below parallel spins in rougher runs has no final run on this structure."]}, "run_times": {"this_calculation": ["HSE06 single point, with its SCF unconverged, 2 runs (12 atoms, 40 k-points, spin-polarised): 2.2 to 2.9 min each on 16 vCPUs (Intel Xeon)."]}}